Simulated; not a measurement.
{"formula": "C13H13NO", "space_group": "P-1", "property": "spin–orbit splittings at the band edges", "method": {"name": "r²SCAN with spin–orbit coupling", "program": "dft", "known_error": "In our tests on 11 semiconductors with no atom heavier than tellurium, r²SCAN's split-off energies were typically 5% under the measured ones (in Carrier and Wei, arXiv:cond-mat/0403409), while its gaps are usually too narrow, and its spin splittings have had only one test against measurement (Sakano et al., arXiv:1205.3005)."}, "notes": ["The bands, and so the gap, were made self-consistent with spin–orbit coupling, with no atom moved.", "The crystal has an inversion, which with time reversal keeps every level twofold, so no band's spins are split.", "Coordinates of k are in the reciprocal axes of the conventional cell.", "The remaining notes are on the crystal's structure and ground state.", "In a crystal of molecules, the gap in r²SCAN+rVV10 was typically 35 to 45% narrower than by G₀W₀ in our tests."], "structure": {"cell": {"a": 5.473, "b": 7.664, "c": 11.616, "alpha": 92, "beta": 92.27, "gamma": 90.78}, "sites": [["C", "2i", 0.0347, 0.2599, 0.4495], ["C", "2i", 0.0809, 0.7264, 0.787], ["C", "2i", 0.1283, 0.3595, 0.261], ["C", "2i", 0.1707, 0.8275, 0.5987], ["C", "2i", 0.1846, 0.3523, 0.3781], ["C", "2i", 0.2295, 0.8218, 0.7162], ["C", "2i", 0.2232, 0.8729, 0.1651], ["C", "2i", 0.2644, 0.8528, 0.2826], ["C", "2i", 0.33, 0.8245, 0.9583], ["C", "2i", 0.3721, 0.7946, 0.0843], ["C", "2i", 0.388, 0.3264, 0.7584], ["C", "2i", 0.4327, 0.3071, 0.8765], ["C", "2i", 0.4603, 0.753, 0.3202], ["H", "2i", -0.0116, 0.7024, 0.9532], ["H", "2i", 0.0772, 0.2563, 0.5412], ["H", "2i", 0.0727, 0.9527, 0.1352], ["H", "2i", 0.1472, 0.9177, 0.3432], ["H", "2i", 0.2436, 0.4342, 0.2061], ["H", "2i", 0.2268, 0.4975, 0.9291], ["H", "2i", 0.2873, 0.9036, 0.5454], ["H", "2i", 0.2332, 0.4027, 0.7294], ["H", "2i", 0.2801, 0.9613, 0.9462], ["H", "2i", 0.3469, 0.4206, 0.4136], ["H", "2i", 0.3905, 0.892, 0.7507], ["H", "2i", 0.4989, 0.8028, 0.9134], ["H", "2i", 0.4964, 0.7375, 0.4117], ["O", "2i", 0.2867, 0.3813, 0.9558], ["N", "2i", 0.1407, 0.7066, 0.9052]], "relaxed_in": "r²SCAN+rVV10", "starting_structure": "a measured one from the Crystallography Open Database"}, "values": {"r²SCAN_gap_without_the_coupling_eV": 3.71, "r²SCAN_gap_with_the_coupling_eV": 3.71, "valence_top_at": "zone-boundary point k = (0, 0, 0.5)", "conduction_bottom_at": "zone-boundary point k = (0.5, 0, −0.5)", "valence_spin_splitting_meV": 0, "valence_spin_splitting_coefficient_α_eV_Å": 0, "conduction_spin_splitting_meV": 0, "conduction_spin_splitting_coefficient_α_eV_Å": 0}, "ground_state": {"method": "r²SCAN+rVV10", "program": "dft", "energy_above_hull_meV_per_atom": 158, "magnetic_order": "none"}, "notes_on_the_results": {"notes": ["Without the coupling, neither edge is a threefold level that lies clear of the other bands, so no split-off energy is given.", "The remaining notes are on the crystal's structure and ground state.", "Its volume ends 7% smaller than in the measured structure from which it began. The calculation leaves out thermal and zero-point expansion."]}, "run_times": {"this_property": ["r²SCAN single point, 2 runs (56 atoms): 7 s (20 k-points) and 13 s (84 k-points) on 16 vCPUs (AMD EPYC).", "r²SCAN single point with band energies, 2 runs (56 atoms, 20 k-points): 14 s (bands at 45 k-points) and 22 s (bands at 110 k-points) on 16 vCPUs (AMD EPYC).", "r²SCAN+SOC single point with band energies (56 atoms, 20 k-points, with a search for the band edges over many further k-points): 23 s on 16 vCPUs (AMD EPYC).", "Together these used 21 vCPU-minutes."]}}